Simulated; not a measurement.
{"formula": "Rb2Sc2PaS6", "space_group": "C2/m", "property": "refractive index and optical absorption", "method": {"name": "r²SCAN+rVV10 by independent particles, moved to HSE06's gap, without excitons, local fields, phonons or spin–orbit coupling", "program": "dft", "known_error": "We have no test on magnets, and in our tests on 54 other crystals with direct gaps over 1.2 eV, it missed the refractive index measured below the gap by 3% on average."}, "notes": ["Spin–orbit coupling, which is left out, splits a partly filled f shell, and may change the gap and this spectrum markedly.", "The onsets share the error of HSE06's gap. We have no test on such magnets, and in our tests on four magnetic dioxides of actinides HSE06 missed the measured gap by 0.3 eV on average.", "Coordinates of k are in the reciprocal axes of the conventional cell.", "The remaining notes are on the crystal's structure and ground state.", "Few compounds of Pa have been made, so a missing competing phase is likelier than usual.", "A partly filled 5f shell has several states in r²SCAN, and a calculation can end in one that is up to 0.1 eV per atom above the lowest, with another gap and another ranking of the magnetic orders.", "r²SCAN puts the filled 5f levels of protactinium too high and the empty ones too low, so the real gap may be much wider than r²SCAN's.", "The ground state's two gaps alone don't show whether spin–orbit coupling has inverted the bands.", "With spin–orbit coupling a gap in r²SCAN+rVV10 is usually too narrow, unless the bands are inverted, so it needn't be nearer the real one than the gap without.", "r²SCAN+rVV10 can choose the wrong magnetic order, or give one to a crystal that really has none."], "caution": "Some of these results are doubtful; see the notes after them.", "values": {"refractive_index_at_long_wavelengths": 2.22, "electronic_permittivity": 4.93, "refractive_index_at_589_nm": 2.08, "refractive_index_at_589_nm_by_polarisation": {"along b": 2.07, "at 3° from a": 2.08, "nearly perpendicular to the ab plane": 2.1}, "birefringence_at_long_wavelengths": 0.25, "birefringence_at_589_nm": 0.033, "abbe_number": null, "onset_of_direct_absorption_at_1_per_μm_eV": 1.66, "onset_above_band_gap_eV": 0.02, "onset_of_direct_absorption_at_10_per_μm_eV": 1.84, "direct_absorption_at_589_nm_per_μm": 2.6, "efficiency_of_an_ideal_solar_cell_0.5_μm_thick_by_direct_absorption_percent": 25.5}, "structure": {"cell": {"a": 6.672, "b": 11.631, "c": 8.059, "beta": 105.94}, "sites": [["Rb", "4g", 0, 0.1656, 0], ["Sc", "4h", 0, 0.3334, 0.5], ["Pa", "2c", 0, 0, 0.5], ["S", "4i", 0.2853, 0, 0.315], ["S", "8j", 0.2329, 0.1729, 0.6841]], "relaxed_in": "r²SCAN+rVV10", "starting_structure": "a calculated one from the Alexandria database"}, "ground_state": {"method": "r²SCAN+rVV10", "program": "dft", "energy_above_hull_meV_per_atom": 10, "magnetic_order": "ferromagnetic", "kind_of_order_is_decided_in_this_method": false}, "notes_on_the_results": {"notes": ["Every transition is moved up by 1.30 eV, which makes the least direct gap 1.66 eV, as in HSE06. That is also its band gap, to within 0.02 eV.", "The transition across r²SCAN+rVV10's least direct gap, at the zone-boundary point k = (0.5, 0.5, −0.5), is weak: its Kane energy 2|p|²/m is 0.02 eV, as a mean over polarisations. The first transition at that point whose mean Kane energy is 1 eV or more lies 2.67 eV higher.", "Some polarisation reaches 1 per μm at 1.66 eV, and at 1.78 eV all of them do, a spread of 0.12 eV. The first polarisation lies along b and the last nearly perpendicular to the ab plane, 90° apart.", "Up to 9 eV, the mean ε₂, smoothed by 0.1 eV, has 5 peaks, of which the lowest in energy and the most prominent are 2.0 at 1.9 eV, 7.4 at 4.7 eV, 5.5 at 5.4 eV and 6.3 at 7.0 eV.", "Light of 589 nm lies above the direct gap, so the index there is the real part of a complex one, which we haven't tested and which can change fast with the wavelength. The mean index doesn't rise from 656 nm to 486, where it is 2.26 and 2.17, so it has no Abbe number.", "Sunlight (AM1.5G) offers 24.1 mA/cm² above the band gap of 1.65 eV, of which a film 500 nm thick on a mirror, with no reflection at its front, absorbs 20.6. With only the radiative loss of a perfect absorber with that gap, a film's efficiency would be 25.5%. That is as uncertain as the absorption near the edge.", "The shift exceeds the gap that it corrects, so the strength of the absorption near the edge is uncertain. Where that absorption is strong, the index is uncertain too, even at long wavelengths. In a magnet one shift for all transitions is crude, and those within an ion's own shell, which colour many such crystals, are missing. With Pa, spin–orbit coupling could lower the edge by anything from almost nothing to about 1.2 eV, and no value from this spectrum is corrected for that. If p, d or f levels of Pa form a band edge, spin–orbit coupling mixes them, which can brighten a weak or forbidden transition, though not one that parity forbids, and can shrink the spread between polarisations. r²SCAN+rVV10 misplaces the f levels of Pa, so the transitions from or to them are unreliable.", "The remaining notes are on the crystal's structure and ground state.", "The ground state's moments on protactinium are the spins alone, without the orbital moments that spin–orbit coupling brings. The real moments on protactinium, and their order, may be quite different, or they may vanish.", "The magnetic order is undecided, since the lowest states are too close to rank with confidence."]}, "run_times": {"this_property": ["HSE06 single point with band energies, 2 runs (11 atoms, 3×3×3 k-mesh, bands at 5 k-points, spin-polarised): 2.9 to 3.1 min each on 16 vCPUs (AMD EPYC).", "PBEsol+U single point, 3 runs (11 atoms, 12 k-points, spin-polarised): 11 to 53 s each on 4 vCPUs (AMD EPYC), summing to 86 s.", "PBEsol+U search for the lowest filling of the orbitals (11 atoms, 12 k-points, spin-polarised, light settings): 19 s on 4 vCPUs (AMD EPYC).", "r²SCAN+rVV10 single point with independent-particle optics, 2 runs (11 atoms, 160 k-points, spin-polarised): 48 s (1 k-point for the optics, 37 empty bands) and 8.3 min (76 empty bands, k·p interpolation between the k-points) on 16 vCPUs (AMD EPYC).", "Together these used 4.2 vCPU-hours."]}}